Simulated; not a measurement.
{"formula": "SrPdWO6", "space_group": "P312", "property": "surface energy and band edges", "of": {"face": "(1 0 -1 1)", "terminations": ["2 O, with Pd at 0.51 Å beneath it as cut", "O, with O at 0.15 Å and W at 0.57 Å beneath it as cut"]}, "method": {"name": "r²SCAN on a slab", "program": "dft"}, "notes": ["The cut breaks 5.5 Sr–O (2.53 Å), 2.7 Pd–O (2.00 Å) and 2.7 W–O (1.92 Å) bonds per nm², for the two new faces together.", "The slab's two sides differ, so its energy and stress are their means, and any pair of numbers is in the order of the terminations.", "The slab is bare and stoichiometric. A learned potential (PET-OMat) chose its cut.", "The values leave out spin–orbit coupling.", "The remaining notes are on the crystal's structure and ground state.", "In our tests on compounds of Rh, Ir, Pd, Pt or Au with oxygen or a halogen, the gap in r²SCAN was typically 30 to 50% narrower than HSE06's, which may itself be too wide."], "caution": "Some of these results are doubtful; see the notes after them.", "values": {"mean_surface_energy_J_per_m2": null, "ionisation_energy_eV": null, "electron_affinity_eV": null}, "structure": {"cell": {"a": 5.215, "c": 5.342}, "sites": [["Sr", "1a", 0, 0, 0], ["Pd", "1d", "1/3", "2/3", 0.5], ["W", "1f", "2/3", "1/3", 0.5], ["O", "6l", 0.3824, 0.0112, 0.702]], "relaxed_in": "r²SCAN", "starting_structure": "a calculated one from the Alexandria database", "slab": {"atoms": 45, "thickness_A": 17.2, "surface_cell": {"a": 5.22, "b": 7.47, "gamma": 69.6}}}, "ground_state": {"method": "r²SCAN", "program": "dft", "energy_above_hull_meV_per_atom": 86, "magnetic_order": "none"}, "notes_on_the_results": {"notes": ["As cut, the slab has an electric field inside, from a polar cut or from charge that passes between its sides, and it wasn't relaxed. Another termination of this face needn't have one. Such a field tilts a slab's levels, and makes its energy depend on its thickness. So its figures are unreliable, and none is given as a value."], "on_the_method": {"known_error": "None applies, since it gives no value."}}, "run_times": {"this_property": ["The learned potential PET-OMat, first guess at the structure, which DFT may not use (9 atoms): 6 s on 4 vCPUs (AMD EPYC).", "The learned potential PET-OMat, screening and relaxations of candidate slabs, 5 runs (at most 128 atoms): from 82 s (1 face) to 6.5 min (13 faces) on 16 vCPUs, summing to 13 min.", "r²SCAN single point, 20 runs: from 26 s (54 atoms, 12 k-points, cell with vacuum) to 8.0 min (90 atoms, 44 k-points, cell with vacuum) on 16 vCPUs, summing to 34 min.", "r²SCAN single point, 7 runs: from 19 s (9 atoms, 84 k-points) to 66 s (36 atoms, 6 k-points, cell with vacuum) on 4 vCPUs (Intel Xeon), summing to 4.6 min.", "r²SCAN relaxation in a fixed cell, 8 runs (cell with vacuum): from 37 s (36 atoms, 6 k-points, 8 steps) to 2.0 min (72 atoms, 8 k-points, 8 steps) on 16 vCPUs, summing to 10 min.", "r²SCAN single point with band energies, 4 runs (cell with vacuum): from 2.5 min (81 atoms, 16 k-points, bands at 14 k-points) to 2.7 min (72 atoms, 12 k-points, bands at 18 k-points) on 16 vCPUs (Intel Xeon), summing to 10 min.", "r²SCAN single point with band energies, 2 runs (9 atoms, bands at 1 k-point): 10 s (4×4×4 k-mesh) and 11 s (81 k-points) on 4 vCPUs (Intel Xeon).", "HSE06 single point with band energies (9 atoms, 81 k-points, bands at 2 k-points): 24 s on 16 vCPUs (Intel Xeon).", "HSE06 single point, 4 runs (6 k-points, cell with vacuum): from 1.7 min (36 atoms) to 4.7 min (54 atoms) on 16 vCPUs (Intel Xeon), summing to 13 min.", "Together these used 22 vCPU-hours.", "These runs were for 7 cuts of its faces together."]}}